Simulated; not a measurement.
{"formula": "WFeNi2", "space_group": "I-4m2", "property": "optical response and colour of a metal", "method": {"name": "r²SCAN", "program": "dft", "known_error": "In our tests on 21 metals, its reflectance near 633 nm missed the measured one by 4 percentage points in the median, but by 19 to 28 in copper, TiN and AuAl₂, and in an earlier test by 38 in VN."}, "notes": ["The spectrum is that of independent particles, without local fields or spin–orbit coupling. The free electrons' damping isn't calculated, but taken as 0.1 eV. The transitions between bands are smeared by 0.1 eV, and their lifetimes, which would smooth peaks and dips, are left out.", "A reflectance is a flat surface's at normal incidence, and the colour is that of its mirror reflection in daylight. They and ε are means over polarisations. The film is free-standing and has that mean ε, and the sunlight is AM1.5G. The sphere is far smaller than the wavelength, and a value for a range is a mean over photon energy. The dip is the lowest clear local minimum from 390 to 750 nm, and its place is only rough.", "These are the figures of the magnetic order that is given, and can change much with that order. The plasma energy and colour can be far off if the moments are false.", "The lowest plasmon is taken as the first energy at which ε₁ rises through zero with an ε₂ under 2, or under 5 if that zero is sharp. The strongest peak of energy loss can lie far higher. Over 8 eV ε₁ often grazes zero, so the plasmon can be many eV wide, and another zero could have counted. Its energy hasn't been tested against measurement.", "The remaining notes are on the crystal's structure and ground state.", "r²SCAN puts the magnetic metals Cr, Fe and Co too low in energy beside many of their compounds, so one that has been made can seem unstable, most of all where that element is among its competing phases.", "r²SCAN can give a metal moments that are too large, or that the real one lacks, and can choose the wrong order."], "values": {"unscreened_plasma_energy_of_free_electrons_eV": 4.25, "polarisation_of_plasmon_and_onset": "none, as they are those of the mean ε", "lowest_plasmon_eV": 16.59, "interband_onset_eV": null, "reflectance_percent": {"450 nm": 60, "550 nm": 60, "633 nm": 55, "650 nm": 55}, "permittivity_at_633_nm": {"ε1": 14, "ε2": 30}, "dip_in_reflectance": {"wavelength_nm": 670, "reflectance_percent": 55}, "interband_ε2": {"0.5 eV": 49, "0.75 eV": 39, "1 eV": 35, "1.25 eV": 33, "1.5 eV": 31, "2 eV": 30, "3 eV": 31, "5 eV": 11}, "colour_CIELAB": {"L*": 81, "a*": -2, "b*": -1, "C*": 2}, "sunlight_absorbed_by_an_opaque_piece_percent": 40, "daylight_through_a_10_nm_film_percent": 12, "width_of_hyperbolic_range_eV": 0.0, "absorption_of_a_small_sphere_in_water_um2_per_um3": {"400 to 700 nm": 7.3, "700 to 1350 nm": 3.7}, "mean_interband_ε2_from_800_to_2500_nm": 37}, "structure": {"cell": {"a": 3.643, "c": 7.146}, "sites": [["W", "2a", 0, 0, 0], ["Fe", "2c", 0, 0.5, 0.25], ["Ni", "2b", 0, 0, 0.5], ["Ni", "2d", 0, 0.5, 0.75]], "relaxed_in": "r²SCAN", "starting_structure": "a calculated one from the Alexandria database"}, "ground_state": {"method": "r²SCAN", "program": "dft", "energy_above_hull_meV_per_atom": 188, "magnetic_order": "ferromagnetic"}, "notes_on_the_results": {"notes": ["The free electrons' plasma energy is 4.25 eV (4.2 across c and 4.3 along c). The mean ε₁ first rises through zero at 0.77 eV, but with an ε₂ of 42 that is too damped to count as a plasmon. The lowest zero that is sharp, or has little loss, is the plasmon at 16.59 eV.", "Up to 8 eV, the mean ε₂ of the transitions between bands has a local peak of 35 at 2.2 eV. It is already over 1 at 0.3 eV, the lowest energy that is looked at, so no onset is given. A clear window, in which it stays under 1 just above the plasmon, is looked for only where the plasmon lies under 5 eV.", "At 633 nm, depending on the polarisation, it reflects 58% across c and 50% along c, a contrast of 8 points.", "The absorption of a small sphere of it in water has no strong, clear peak between 0.5 and 5 eV, but rises to 46 μm² per μm³ by 5 eV. The sphere's plasmon needs ε₁ near −3.5 and a small ε₂.", "From 0.68 eV to 1.09 eV, ε₁ is negative for one polarisation and positive for another, and that is the widest of several such stretches. But to count as hyperbolic it has to be larger in size than ε₂ in both, and no such range is 0.05 eV wide. Within that stretch it comes nearest at 0.81 eV, where ε is 9.3 + 36i across c and −12 + 50i along c."]}, "run_times": {"this_property": ["r²SCAN single point with independent-particle optics (4 atoms, 4,800 k-points, 71 bands, k·p interpolation between the k-points, spin-polarised): 4.5 min on 4 vCPUs (Intel Xeon)."]}}